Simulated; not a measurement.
{"material": "amorphous Al₆₁Hf₁₈Si₁₄Zr₇ oxide", "family": "amorphous high-κ oxides", "design": {"base": "Al", "second": "Si", "second_percent": 14, "third": "Hf", "third_percent": 18, "fourth": "Zr", "fourth_percent": 7, "nitrogen": 0}, "nominal_atomic_percent": {"Al": 22.63, "Hf": 6.68, "O": 62.89, "Si": 5.19, "Zr": 2.6}, "method": "One cell of this glass, which learned potentials quenched from the melt and DFT then relaxed. One cell's values scatter about the glass's. Springs kept the hot anions from pairing. So fast a quench leaves more disorder than a real glass has, and the composition may really crystallise or unmix. VASP then calculated the cells in r²SCAN+rVV10 at one k-point, without spin. A learned potential proposes how the ions follow a strain or a field, and directions in which it slides are pinned. That can leave one cell's modulus a fifth too high. The moduli are Voigt's averages, an upper bound. Neighbours are counted within 1.32 times the cation's usual distance to its three nearest anions, and their means are over the cations. The mean bond length averages each kind of bond's median. The formation energy is from the elements' crystals and molecules, with no correction. The electrons' responses are plain r²SCAN's. The spectrum is of independent electrons on a finer mesh, with the empty bands raised by HSE06's shift. Tauc's line is fitted where α is 30,000 to 200,000 per cm, and no gap is given where it ends well below the cells' lowest transitions. The index is at 633 nm, from ε∞ in a finite field, with that spectrum's dispersion.", "check_against_measurements": {"summary": "Against measurements on dense films and bulk glasses of oxides and oxynitrides, this method's mean error, and its root-mean-square error in a change, were: density 1% low and 5% (45 cases); Young's modulus 18% low and 21% (29 cases); index 1% high and 3% (34 cases); dielectric constant κ 3% low and 37% (76 cases); Tauc gap 13% low and 23% (31 cases, and 1 with no value). Over amorphous materials of all sorts, they were 1% high and 2% for 50 bond lengths, and 1% high and 13% for 53 coordination numbers. No formation energy or thermal conductivity was compared.", "properties": {"density": {"bar": "met", "least_change_taken_as_resolved": "12%"}, "Young's modulus": {"bar": "missed, with an error in a change of 21% (23% among films), against a bar of 11% and 64% for predicting no change", "least_change_taken_as_resolved": "26%"}, "refractive index": {"bar": "missed, with an error in a change of 4.1% among films, against a bar of 3.5% and 19% for predicting no change", "least_change_taken_as_resolved": "7%"}, "dielectric constant κ": {"bar": "missed, with an error in a change of 37% (45% among films), against a bar of 15% and 90% for predicting no change", "least_change_taken_as_resolved": "57%"}, "Tauc gap": {"bar": "missed, with an error in a change of 23%, against a bar of 9% and 39% for predicting no change", "least_change_taken_as_resolved": "26%"}, "mean bond length": {"bar": "missed, with an error in a change of 2.7% among films, against a bar of 2% and 22% for predicting no change", "least_change_taken_as_resolved": "4%"}, "mean coordination number": {"bar": "missed, with an error in a change of 13% (15% among films), against a bar of 10% and 69% for predicting no change", "least_change_taken_as_resolved": "17%"}}}, "atoms_in_the_cell": {"Al": 22, "Hf": 6, "O": 61, "Si": 5, "Zr": 3}, "density_g_per_cm3": 4.759, "youngs_modulus_gpa": 144.757, "mean_coordination": 5.083, "mean_bond_length_angstrom": 1.898, "formation_energy_ev_per_atom": -3.302, "bulk_modulus_gpa": 109.376, "shear_modulus_gpa": 56.571, "failures": [], "structure_from_the_learned_potential": {"cubic_cell_side_angstrom": 10.219, "positions_angstrom": {"Al": [[3.326, 3.758, 1.51], [4.433, 5.457, 5.259], [3.329, 9.755, 8.598], [8.05, 10.056, 7.677], [2.397, 5.969, 3.555], [0.945, 1.637, 1.16], [6.392, 2.898, 2.271], [4.887, 9.175, 0.896], [2.782, 0.401, 6.155], [4.693, 2.546, 7.298], [9.92, 2.008, 6.321], [6.524, 8.478, 5.683], [2.251, 8.765, 2.129], [2.37, 3.254, 5.604], [5.853, 1.323, 9.741], [0.384, 8.024, 4.575], [4.937, 7.136, 8.089], [0.607, 0.732, 8.628], [6.234, 0.771, 5.27], [4.503, 8.599, 3.842], [2.471, 7.29, 6.787], [7.836, 7.056, 7.585]], "Hf": [[0.265, 7.643, 9.062], [10.127, 6.714, 1.928], [7.533, 6.4, 3.95], [8.167, 0.079, 0.822], [6.858, 3.508, 5.321], [9.846, 3.441, 3.412]], "O": [[1.174, 7.036, 5.709], [4.052, 6.476, 6.723], [4.054, 8.206, 9.195], [1.355, 7.682, 0.714], [7.489, 9.935, 5.993], [8.658, 4.931, 5.096], [1.428, 9.4, 8.892], [8.32, 3.887, 9.536], [0.61, 5.173, 3.021], [4.451, 0.276, 10.007], [7.365, 6.61, 9.42], [1.961, 6.717, 8.468], [7.139, 0.258, 9.135], [3.808, 6.915, 4.206], [6.822, 1.608, 1.028], [6.247, 1.925, 6.573], [1.435, 7.529, 3.128], [7.173, 5.208, 7.243], [0.017, 1.493, 2.797], [1.292, 1.183, 6.847], [1.805, 1.822, 9.533], [10.077, 5.769, 0.074], [2.898, 4.657, 4.692], [2.146, 2.634, 2.144], [0.592, 3.863, 8.717], [7.856, 7.281, 5.76], [4.819, 5.861, 9.298], [6.142, 4.303, 1.127], [0.669, 3.172, 5.213], [2.91, 4.152, 10.006], [3.122, 1.731, 4.965], [9.897, 0.725, 0.134], [9.333, 0.983, 7.709], [7.897, 6.389, 1.824], [0.102, 9.725, 4.62], [8.889, 8.514, 8.071], [4.582, 2.688, 2.129], [2.054, 0.198, 1.591], [6.254, 8.01, 7.425], [9.266, 7.447, 3.593], [9.04, 8.229, 0.525], [4.912, 9.975, 2.489], [3.747, 7.96, 1.492], [2.884, 9.456, 3.79], [7.888, 3.63, 3.111], [8.875, 1.682, 4.84], [6.201, 7.886, 3.974], [5.097, 9.644, 5.255], [5.99, 5.138, 4.375], [6.584, 8.614, 0.823], [8.281, 10.092, 2.814], [2.844, 3.355, 7.414], [9.472, 6.081, 7.618], [4.957, 3.907, 6.151], [3.055, 5.45, 1.92], [6.19, 2.027, 4.016], [3.88, 0.924, 7.522], [10.178, 3.302, 1.081], [8.78, 3.302, 6.86], [5.405, 2.817, 8.929], [2.885, 8.998, 6.868]], "Si": [[8.75, 4.896, 6.78], [9.38, 0.508, 3.804], [7.606, 7.381, 0.58], [9.806, 4.171, 9.983], [2.102, 3.299, 8.871]], "Zr": [[3.42, 1.133, 2.961], [3.119, 6.482, 0.057], [6.456, 4.543, 9.503]]}}, "structure_relaxed_by_dft": {"cubic_cell_side_angstrom": 10.215, "positions_angstrom": {"Al": [[3.317, 3.756, 1.517], [4.433, 5.457, 5.262], [3.325, 9.762, 8.602], [8.04, 10.059, 7.668], [2.393, 5.966, 3.556], [0.929, 1.633, 1.163], [6.383, 2.896, 2.273], [4.872, 9.16, 0.882], [2.792, 0.387, 6.148], [4.695, 2.541, 7.292], [9.931, 1.997, 6.313], [6.525, 8.47, 5.668], [2.243, 8.756, 2.135], [2.383, 3.247, 5.603], [5.845, 1.326, 9.74], [0.376, 8.028, 4.577], [4.93, 7.152, 8.09], [0.604, 0.729, 8.625], [6.234, 0.772, 5.26], [4.508, 8.59, 3.826], [2.466, 7.285, 6.788], [7.835, 7.055, 7.581]], "Hf": [[0.26, 7.636, 9.055], [10.13, 6.711, 1.923], [7.54, 6.394, 3.939], [8.154, 0.075, 0.815], [6.864, 3.507, 5.321], [9.839, 3.449, 3.416]], "O": [[1.158, 7.047, 5.726], [4.048, 6.468, 6.731], [4.056, 8.218, 9.212], [1.351, 7.677, 0.718], [7.488, 9.93, 5.984], [8.673, 4.931, 5.082], [1.425, 9.393, 8.89], [8.315, 3.881, 9.523], [0.616, 5.173, 3.027], [4.439, 0.289, 10.011], [7.376, 6.601, 9.403], [1.967, 6.713, 8.471], [7.129, 0.262, 9.128], [3.81, 6.911, 4.207], [6.811, 1.606, 1.031], [6.257, 1.927, 6.569], [1.432, 7.526, 3.14], [7.18, 5.197, 7.226], [10.205, 1.498, 2.789], [1.301, 1.169, 6.845], [1.802, 1.819, 9.535], [10.079, 5.768, 0.072], [2.893, 4.662, 4.698], [2.135, 2.629, 2.148], [0.602, 3.868, 8.713], [7.861, 7.275, 5.756], [4.827, 5.876, 9.299], [6.136, 4.304, 1.122], [0.686, 3.146, 5.195], [2.918, 4.151, 10.007], [3.139, 1.726, 4.97], [9.883, 0.726, 0.127], [9.329, 0.982, 7.701], [7.905, 6.384, 1.816], [0.096, 9.732, 4.615], [8.877, 8.517, 8.072], [4.573, 2.692, 2.14], [2.024, 0.192, 1.604], [6.252, 8.004, 7.414], [9.263, 7.454, 3.587], [9.038, 8.232, 0.519], [4.902, 9.961, 2.477], [3.739, 7.951, 1.506], [2.882, 9.453, 3.801], [7.872, 3.642, 3.112], [8.857, 1.694, 4.841], [6.205, 7.878, 3.962], [5.101, 9.638, 5.244], [5.992, 5.142, 4.39], [6.567, 8.599, 0.809], [8.259, 10.085, 2.808], [2.848, 3.347, 7.411], [9.475, 6.083, 7.623], [4.949, 3.899, 6.144], [3.044, 5.448, 1.924], [6.192, 2.028, 4.008], [3.889, 0.921, 7.515], [10.173, 3.305, 1.084], [8.812, 3.302, 6.854], [5.4, 2.814, 8.924], [2.9, 8.986, 6.876]], "Si": [[8.767, 4.896, 6.773], [9.356, 0.513, 3.801], [7.603, 7.378, 0.572], [9.803, 4.172, 9.976], [2.108, 3.296, 8.871]], "Zr": [[3.41, 1.129, 2.956], [3.123, 6.48, 0.067], [6.451, 4.541, 9.491]]}}, "run_times": ["melt and quench on the learned potential PET-MAD-S 1.6, 6 runs (97 to 102 atoms): 2,892 to 3,184 s each on 4 vCPUs (Intel Xeon).", "r²SCAN+rVV10 relaxation in VASP, 6 runs (97 to 102 atoms): 202 to 645 s each on 16 vCPUs (AMD EPYC, Intel Xeon).", "r²SCAN response to a field in VASP, 4 runs (97 to 102 atoms): 806 to 1,611 s each on 16 vCPUs (AMD EPYC).", "r²SCAN+rVV10 force constants in VASP, 4 runs (97 to 102 atoms): 465 to 637 s each on 16 vCPUs (AMD EPYC).", "r²SCAN+rVV10 elastic constants in VASP, 6 runs (97 to 102 atoms): 567 to 1,081 s each on 16 vCPUs (AMD EPYC, Intel Xeon).", "HSE06 levels in VASP, 4 runs (97 to 102 atoms): 89 to 196 s each on 16 vCPUs (AMD EPYC, Intel Xeon).", "r²SCAN optical spectrum in VASP, 4 runs (97 to 102 atoms): 365 to 687 s each on 16 vCPUs (AMD EPYC, Intel Xeon)."]}